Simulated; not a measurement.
{"material": "amorphous Hf₂Si₂O₅N₂", "defect": "interstitial Na", "method": "These results are calculated by density functional theory, in the hybrid HSE06 unless a key names another functional. The film is modelled by 6 periodic cells, with no surface, which were chosen from 12 for a low energy, a wide gap and few dangling bonds. First the learned potential PET-MAD-S 1.6 quenched them from the melt at about 70 K/ps, with springs to keep hot anions from pairing. r²SCAN then aged each by keeping whichever of over 100 local disturbances lowered it, and r²SCAN+rVV10 relaxed it to zero stress. Plain r²SCAN then relaxed its atoms once more. Each site is a random hollow of a cell. The film only relaxes about the defect, and isn't melted or annealed with it, so an impurity that was there during growth may be bonded otherwise. The search can move the defect by a bond or more, and to another place at each charge. Our plane-wave PAW DFT code relaxed each charge at fixed volume and spin, first in r²SCAN (500 eV) from distorted starts and from the neighbouring charges' structures, and then in HSE06 (450 eV) from the best of those, at Γ. Spin–orbit coupling and zero-point motion are left out. Charged cells have Kumagai and Oba's correction, and vertical levels that of Gake et al., both in our own code, with the film's dielectric constants from perturbation theory in r²SCAN, at Γ in one to three of its cells.", "known_error": "In our tests, mostly on vacancies, H and main-group guests in oxides and nitrides, a site's thermodynamic level in HSE06 moved by 0.05 eV in VASP at the same structures (root mean square), by 0.2 in a cell four times as large, and by 0.2 with 60% more starts, which moved a mean of six sites by 0.1. Most hardly moved, and a few by 1 eV or more. Those starts moved HSE06's vertical levels by 0.4 eV, and formation energies in both HSE06 and r²SCAN by 0.2, apart from two sites in Si₃N₄. Where we compared them, HSE06's gaps of such cells lay from about 1.5 eV under measured ones (SiO₂ and AlN) to about 1 over (Nb₂O₅), so whether a level near an edge is in a real film's gap isn't settled.", "check_against_measurements": "We found no measured level of an identified defect in an amorphous nitride. In HSE06, eleven vertical levels in amorphous oxides were 0.9 eV from measured absorption, photoemission and detrapping energies (root mean square), which misses our bar of 0.6, though an absorption also has the attraction that these leave out. The error in a change was 1.2 eV, against 2.1 for predicting none. HSE06's thermodynamic levels in two silicate glasses failed against redox potentials in melts: under 80% of pairs were in order, and changes were worse than predicting none. A melt compensates each charge and these cells don't, and the errors follow the defect's charge, by about 1 eV for each unit.", "definitions": "A level is the Fermi level at which two relaxed charges are equal in energy, whatever barrier lies between them. A vertical level keeps the atoms of its first charge, and has no attraction between electron and hole. Each method's edges are its own highest filled and lowest empty levels of the same cell with nothing added. They can be tail states, and they and the film's own traps can lie on the miscoordinated atoms that a fast quench leaves. U is the level at which a charge gains an electron less that at which it loses one. It is given only at sites where every carrier is on or beside the defect, and the spin on the Na changes in both steps with no bond between anions made or broken, so its mean needn't be the difference of the mean levels. A carrier counts as spread if under about half of it lies in a sphere of 15 atoms' volume. So small a cell can't hold a shallow, hydrogen-like state. A state with no unpaired electron is spin-restricted. Each method has its own state of each charge, which is the lowest that it found, except that one with a spread carrier has to be 0.7 eV lower to count, and one with a carrier trapped elsewhere 0.5 eV. Charges that weren't tried can be lower, as the film itself can trap further carriers. A bond is any contact within 0.45 Å of the covalent radii's sum that no third atom bridges at over 80°. Formation energies have the Fermi level at the method's own valence edge, and exchange atoms with bcc Na. They leave out what the glass itself gained, where undoing the defect shows a gain. If the Na held all the change, its formal valence would be the charge. An atom's spin or share is that in its Voronoi cell.", "charges_tried": ["+1", "0"], "site": "5 of 6", "place_angstrom": [7.46, 0.85, 2.79], "the_host_cells_atoms_by_number_of_bonds_in_r2scan": {"Hf": {"4": 2, "5": 2, "6": 10, "7": 6}, "N": {"3": 11, "4": 8, "5": 1}, "O": {"2": 23, "3": 24, "4": 3}, "Si": {"4": 20}}, "structure_before_relaxing_made_from_the_r2scan_host": {"lattice_angstrom": [[10.618, -0.481, -0.106], [-0.513, 11.614, -0.284], [-0.089, -0.256, 11.61]], "positions_angstrom": {"Hf1": [6.09, 10.87, 4.7], "Hf2": [5.88, 0.7, 11.68], "Hf3": [9.76, 3.67, 6.21], "Hf4": [1.76, 4.45, 9.17], "Hf5": [2.47, 8.96, 8.69], "Hf6": [9.91, 1.91, 2.24], "Hf7": [1.46, 0.13, 4.27], "Hf8": [2.86, 9.08, 4.97], "Hf9": [1.27, 7.53, 0.09], "Hf10": [4.61, 1.4, 3.72], "Hf11": [6.99, 8.47, 8.68], "Hf12": [1.08, 6.0, 3.4], "Hf13": [9.9, 6.25, 8.95], "Hf14": [1.81, 0.58, 9.73], "Hf15": [5.32, -0.4, 8.41], "Hf16": [8.43, -0.03, 9.3], "Hf17": [5.89, 6.72, 4.88], "Hf18": [1.42, 6.44, 6.51], "Hf19": [10.07, 9.62, 10.82], "Hf20": [10.38, 9.17, 7.0], "N21": [6.14, 7.63, 6.65], "N22": [10.36, 0.13, 10.39], "N23": [6.43, 0.44, 9.86], "N24": [4.68, 5.22, 5.79], "N25": [2.71, 1.22, 2.49], "N26": [1.7, 9.86, 3.48], "N27": [3.56, 3.17, 3.98], "N28": [1.33, 4.07, 2.5], "N29": [8.08, 9.82, 10.1], "N30": [0.23, 5.09, 7.69], "N31": [3.77, 3.9, 9.77], "N32": [4.62, 10.05, 6.0], "N33": [8.84, 2.13, 9.4], "N34": [4.44, 7.88, 3.98], "N35": [3.41, 7.6, 6.94], "N36": [6.13, 10.68, 0.53], "N37": [3.26, 1.52, 11.28], "N38": [-0.24, 3.24, 0.46], "N39": [10.15, 5.33, 4.83], "N40": [0.63, 1.97, 3.83], "O41": [10.26, 7.29, 3.1], "O42": [2.8, 5.41, 7.72], "O43": [8.35, 2.83, 2.98], "O44": [2.47, 7.1, 2.05], "O45": [5.02, 6.34, 1.87], "O46": [7.47, 2.22, 0.49], "O47": [5.77, 5.27, 11.04], "O48": [8.82, 7.84, 8.15], "O49": [6.4, 3.51, 9.19], "O50": [4.63, 1.17, 7.47], "O51": [4.69, 9.06, 8.51], "O52": [9.15, 0.14, 1.98], "O53": [9.87, 9.94, 2.9], "O54": [4.3, 8.8, 1.39], "O55": [5.83, 2.0, 2.27], "O56": [2.04, 4.97, 5.07], "O57": [7.78, 6.66, 4.2], "O58": [4.47, 3.91, 0.88], "O59": [8.12, 3.71, 7.21], "O60": [2.02, 1.0, 7.81], "O61": [5.23, 5.86, 8.55], "O62": [1.74, 7.43, 4.76], "O63": [2.45, 8.1, 10.43], "O64": [8.56, 4.93, 9.47], "O65": [5.99, 1.1, 5.02], "O66": [6.79, 4.5, 1.77], "O67": [2.13, 4.4, -0.09], "O68": [7.2, 9.95, 3.24], "O69": [10.13, 1.73, 6.39], "O70": [0.36, 5.96, 1.21], "O71": [8.37, 9.26, 0.91], "O72": [1.72, 9.71, 6.63], "O73": [3.01, 10.9, 9.09], "O74": [3.08, 0.7, 5.34], "O75": [7.27, -1.31, 8.09], "O76": [9.26, 10.97, 7.5], "O77": [0.87, 5.91, 10.16], "O78": [10.39, 10.8, 5.43], "O79": [0.55, 10.12, 9.12], "O80": [3.05, 3.07, 6.58], "O81": [-0.44, 8.03, 10.62], "O82": [4.67, 10.92, 3.02], "O83": [0.99, 2.65, 9.65], "O84": [9.69, 7.99, 5.55], "O85": [0.76, 7.8, 7.92], "O86": [1.76, -0.21, 0.22], "O87": [0.51, 9.14, 1.12], "O88": [6.41, 8.04, 10.59], "O89": [8.33, -0.1, 5.69], "O90": [3.76, 11.34, 0.65], "Si91": [7.13, 2.93, 1.91], "Si92": [9.35, 6.81, 4.5], "Si93": [3.2, 1.47, 6.83], "Si94": [5.55, 5.13, 0.95], "Si95": [10.17, 1.83, 10.39], "Si96": [4.04, 7.54, 2.38], "Si97": [8.38, 10.25, 2.23], "Si98": [0.35, 9.21, 2.73], "Si99": [4.81, 8.63, 6.88], "Si100": [9.75, 0.18, 6.35], "Si101": [8.0, 3.52, 8.86], "Si102": [7.07, 9.29, 11.37], "Si103": [0.84, 4.42, 0.93], "Si104": [4.27, 6.06, 7.24], "Si105": [4.78, 10.32, 1.49], "Si106": [3.4, 3.22, 11.27], "Si107": [2.08, 2.71, 3.21], "Si108": [3.43, 4.12, 5.36], "Si109": [5.3, 4.61, 9.61], "Si110": [2.92, 0.67, 0.92], "Na111": [7.46, 0.85, 2.79]}}, "gap_in_hse06_ev": 4.62, "gap_in_r2scan_ev": 3.65, "levels": [{"charges": "+1/0", "above_valence_edge_in_hse06_ev": 4.05, "below_conduction_edge_in_hse06_ev": 0.57, "above_valence_edge_in_r2scan_ev": 3.36, "notes_on_hse06": ["Here a carrier lies mainly on the film's atoms beyond the defect's first neighbours at charge 0, in a trap that the film has anyway or that the defect made."]}], "states_in_hse06": [{"charge": "+1", "unpaired_electrons": 0, "lowest_of_the_charges_tried_at_fermi_levels": "below 4.05 eV", "formation_energy_in_r2scan_ev": -4.06, "correction_included_in_hse06_ev": 0.28, "bonds_of_the_added_Na": "O at 2.31, O at 2.32, O at 2.37, O at 2.46, N at 2.78 Å", "unpaired_electrons_tried_in_either_method": [0], "starts": {"HSE06": 1, "r²SCAN": 7}, "largest_force_ev_per_angstrom": 0.01, "relaxed_positions_of_atoms_that_moved_over_0.15_angstrom": {"O89": [8.25, 0.05, 5.82], "Na111": [6.01, 2.87, 6.71]}}, {"charge": "0", "unpaired_electrons": 1, "carriers": "some trapped elsewhere in the film", "lowest_of_the_charges_tried_at_fermi_levels": "above 4.05 eV", "formation_energy_in_r2scan_ev": -0.7, "bonds_of_the_added_Na": "O at 2.31, O at 2.32, O at 2.39, O at 2.46, O at 2.77, N at 2.79 Å", "atoms_with_most_spin": [{"atom": "Hf12", "spin": 0.59, "from_the_added_atom_angstrom": 6.7, "bonds": "O at 2.12, N at 2.16, O at 2.29, N at 2.31, O at 2.31, O at 2.33, O at 2.35 Å"}], "unpaired_electrons_tried_in_either_method": [1], "starts": {"HSE06": 2, "r²SCAN": 15}, "largest_force_ev_per_angstrom": 0.028, "relaxed_positions_of_atoms_that_moved_over_0.15_angstrom": {"N39": [10.19, 5.37, 4.98], "O56": [1.95, 4.86, 5.18], "O68": [7.25, 10.09, 3.3], "O80": [3.23, 3.03, 6.58], "O89": [8.26, 0.03, 5.82], "Na111": [5.99, 2.88, 6.73]}}]}